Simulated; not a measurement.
{"formula": "NbSeCl3", "space_group": "P2/c", "property": "Seebeck coefficient against doping and temperature", "of": {"carriers": "electrons"}, "method": {"name": "Boltzmann equation at a constant relaxation time, on r²SCAN's bands with spin–orbit coupling and without rVV10", "program": "The DFT code and BoltzTraP2 26.3.1", "known_error": "In our only tests with gaps over 1 eV in r²SCAN, on three oxides and TiCoSb, whose gaps reach 2.2 eV, it fell short of all 14 measured coefficients, typically by a third. Our checks add no k-points between the lines that a note describes, so a value can occasionally be off by several times what they show, above all where many bands cross near an edge, as in a supercell."}, "notes": ["Each mass is that of one parabolic band with as many electrons and the same conductivity or Seebeck coefficient. Those are of the electrons alone, and count the undoped crystal's own among them.", "The values without an axis are for grains of all orientations side by side. In so low a symmetry the axes are the conductivity's principal ones, which are found anew at each doping and temperature.", "While one sign of carrier conducts, the coefficient depends on how the relaxation time changes with energy, and not on its length. The second set of values has scattering in proportion to the density of states, which in doped crystals missed measurements by more, nearly always falling short, and sometimes had the wrong sign.", "The highest power factor is sought among the dopings of 10¹⁷ to 10²¹ per cm³ that give the coefficient the carriers' own sign, and leave the Fermi level within 0.5 eV of the gap.", "Doping only moves the Fermi level in the static crystal's bands, which is crude at 10²¹ per cm³. Phonon drag and polarons are left out, and whether the crystal can be so doped or so heated isn't calculated."], "caution": "Some of these results are doubtful; see the notes after them.", "values": {"net_doping_per_cm3": [1e+18, 1e+19, 1e+20, 1e+21], "seebeck_coefficient_microvolt_per_K": {"300 K": [-594, -396, -209, -66], "600 K": [-685, -487, -291, -108], "900 K": [-367, -521, -334, -141]}, "seebeck_coefficient_with_scattering_by_density_of_states_microvolt_per_K": {"300 K": [-525, -328, -141, -17], "600 K": [-619, -421, -226, -53], "900 K": [-311, -464, -278, -89]}, "seebeck_coefficient_by_axis_microvolt_per_K": {"best conducting": {"300 K": [-602, -405, -219, -75], "600 K": [-693, -495, -299, -112], "900 K": [-474, -526, -335, -138]}, "second": {"300 K": [-580, -383, -194, -37], "600 K": [-666, -468, -272, -95], "900 K": [-141, -506, -331, -150]}, "third": {"300 K": [-567, -370, -179, -23], "600 K": [-653, -456, -260, -92], "900 K": [-100, -502, -329, -158]}}, "conductivity_over_relaxation_time_1e18_per_ohm_m_s": {"300 K": [0.014, 0.14, 1.3, 9.1], "600 K": [0.0095, 0.095, 0.92, 6.8], "900 K": [0.013, 0.067, 0.64, 5.1]}, "conductivity_over_relaxation_time_by_axis_1e18_per_ohm_m_s": {"best conducting": {"300 K": [0.029, 0.29, 2.8, 21], "600 K": [0.021, 0.21, 2.1, 16], "900 K": [0.027, 0.15, 1.5, 12]}, "second": {"300 K": [0.0079, 0.079, 0.72, 3.9], "600 K": [0.0046, 0.046, 0.44, 2.8], "900 K": [0.0075, 0.031, 0.29, 2.2]}, "third": {"300 K": [0.0053, 0.053, 0.47, 2.0], "600 K": [0.0028, 0.028, 0.26, 1.5], "900 K": [0.0046, 0.018, 0.17, 1.2]}}, "undoped_seebeck_coefficient_microvolt_per_K": {"600 K": -91, "900 K": -86}, "undoped_seebeck_coefficient_with_scattering_by_density_of_states_microvolt_per_K": {"600 K": -30, "900 K": -45}, "undoped_seebeck_coefficient_by_axis_microvolt_per_K": {"best conducting": {"600 K": -330, "900 K": -250}, "second": {"600 K": 270, "900 K": 175}, "third": {"600 K": 309, "900 K": 222}}, "undoped_conductivity_over_relaxation_time_1e18_per_ohm_m_s": {"600 K": 0.00026, "900 K": 0.011}, "undoped_conductivity_over_relaxation_time_by_axis_1e18_per_ohm_m_s": {"best conducting": {"600 K": 0.00048, "900 K": 0.021}, "second": {"600 K": 0.00019, "900 K": 0.0075}, "third": {"600 K": 0.00012, "900 K": 0.0047}}, "undoped_carriers_of_each_sign_per_cm3": {"600 K": 1.5e+16, "900 K": 9.3e+17}, "fermi_level_above_the_conduction_band_bottom_eV": {"300 K": [-0.11, -0.05, 0.01, 0.12], "600 K": [-0.3, -0.18, -0.05, 0.1], "900 K": [-0.47, -0.33, -0.15, 0.05]}, "conductivity_mass_in_electron_masses": {"300 K": [2.0, 2.0, 2.1, 3.1], "600 K": [3.0, 3.0, 3.1, 4.1], "900 K": [4.3, 4.3, 4.4, 5.5]}, "seebeck_mass_in_electron_masses": {"300 K": [2.2, 2.2, 2.2, 2.3], "600 K": [2.2, 2.2, 2.2, 2.0], "900 K": [2.1, 2.1, 2.1, 1.9]}, "highest_power_factor_over_relaxation_time_1e10_W_per_m_K2_s": {"300 K": 6.5, "600 K": 10, "900 K": 11}, "doping_at_that_power_factor_per_cm3": {"300 K": 3e+20, "600 K": 4e+20, "900 K": 5e+20}, "seebeck_coefficient_at_that_power_factor_microvolt_per_K": {"300 K": -146, "600 K": -182, "900 K": -192}, "gap_of_these_bands_eV": 1.03}, "structure": {"cell": {"a": 6.255, "b": 6.715, "c": 11.932, "beta": 98.67}, "sites": [["Nb", "4g", 0.0732, 0.145, 0.1459], ["Se", "4g", 0.1719, 0.429, 0.3016], ["Cl", "4g", 0.1563, 0.1793, 0.5446], ["Cl", "4g", 0.2508, 0.0507, 0.8046], ["Cl", "4g", 0.3612, 0.2905, 0.0673]], "relaxed_in": "r²SCAN+rVV10", "starting_structure": "a measured one from the Crystallography Open Database"}, "ground_state": {"method": "r²SCAN+rVV10", "program": "dft", "energy_above_hull_meV_per_atom": 0, "magnetic_order": "none"}, "notes_on_the_results": {"notes": ["The undoped crystal's own electrons and holes change the coefficient by 10 μV/K or more up to 10¹⁹ per cm³ at 900 K, and the second set's often at heavier doping and lower temperature too. Those values hang on the gap, and on giving electrons and holes the same relaxation time. r²SCAN usually makes a gap too narrow. HSE06 gives these bands a gap of 1.81 eV.", "The bands have a gap of 1.03 eV, against a gap of 1.03 eV without spin–orbit coupling.", "Within 0.3 eV of their bottom, the conduction bands have minima at the zone-boundary point k = (0.5, 0.5, 0) (one valley), at Γ (one valley, 0.25 eV higher) and at Γ (one valley, 0.28 eV higher). Here k is in the reciprocal axes of the conventional cell. Valleys with a barrier of under 15 meV between them count as one. Where two bands cross, the interpolation can make the crossing look like a valley.", "The sums count the calculated bands' states within 1.2 eV of the band edges, with BoltzTraP2's limit on the Fermi function's argument (fd._FD_XMAX) set to 60. For the second set, our script finds the mean squared velocity at each energy in bins of 0.005 meV, on up to eight randomly shifted k-meshes.", "BoltzTraP2 interpolated the bands from 341 k-points that symmetry leaves distinct, and misses further points near the edges by about 1 meV. The crystal's lattice planes lie up to 11.8 Å apart, so each k-point near a band edge was put on a line of 12 across the zone, at right angles to those planes. As a check, the sums were repeated with lines of half as many, and with a Fourier series that is smoother from one line to the next, each time with other random shifts. That changes the given tables of Seebeck coefficients and conductivities by 5% or less, with a coefficient's size taken as at least 86 μV/K and at most 500.", "The undoped values hang on the gap, and the coefficient above all on the assumption that electrons and holes have the same relaxation time. At 600 K they hold only for a perfect crystal, since a real one's defects can outnumber so few carriers. At 300 K so few carriers cross the gap that they aren't given.", "The remaining notes are on the crystal's structure and ground state.", "At its size, the gap in r²SCAN+rVV10 is typically 20 to 40% too narrow, by our tests, and can be under half the real one."]}, "run_times": {"this_property": ["r²SCAN single point (20 atoms, 24 k-points): 12 s on 4 vCPUs (AMD EPYC).", "r²SCAN single point (20 atoms, 90 k-points): 11 s on 16 vCPUs (AMD EPYC).", "r²SCAN single point with band energies, 2 runs (20 atoms, 24 k-points): 15 s (bands at 33 k-points) and 19 s (bands at 76 k-points) on 16 vCPUs (AMD EPYC).", "r²SCAN single point with band energies (20 atoms, 24 k-points, bands at 8 k-points): 16 s on 4 vCPUs (AMD EPYC).", "r²SCAN+SOC single point with band energies, 2 runs (20 atoms, 24 k-points): 53 s (bands at 30 k-points) and 2.0 min (bands at 146 k-points) on 16 vCPUs (Intel Xeon).", "r²SCAN+SOC single point with band energies, 2 runs (20 atoms, 24 k-points): 2.9 min (bands at 105 k-points) and 7.6 min (bands at 106 k-points) on 16 vCPUs (Intel Xeon).", "BoltzTraP2, band interpolation and Boltzmann transport, 3 runs (20 atoms, 10 bands): from 6 s (176 irreducible k-points) to 8 s (341 irreducible k-points) on 4 vCPUs (AMD EPYC), summing to 22 s.", "BoltzTraP2, band interpolation and search for valleys (20 atoms, 10 bands, 136 irreducible k-points): 3 s on 4 vCPUs (AMD EPYC).", "Together these used 3.8 vCPU-hours."]}}